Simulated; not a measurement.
{"formula": "Cr4RuIr3", "space_group": "I4/mmm", "property": "Mössbauer parameters", "of": {"nucleus": "193Ir"}, "method": {"name": "r²SCAN", "program": "dft", "known_error": "These runs use the DFT code's usual PAW data, as the ground state did."}, "notes": ["The hyperfine field rests on the calculated magnetic order, leaves out its orbital and dipolar parts, which can be as large, and isn't given as a value. It has hardly been tested at this nucleus, and may be several times off.", "Spin–orbit coupling is left out, which can move the gradients at and beside Ir. In our tests it moved some heavy elements' by next to nothing, and Bi's in Bi₂Se₃ by over half.", "The gradients are those of the magnetic state, whose order, uneven filling of the orbitals or slight distortion can give a site a gradient or an asymmetry that the structure's symmetry forbids.", "The remaining notes are on the crystal's structure and ground state.", "r²SCAN puts the magnetic metals Cr, Fe and Co too low in energy beside many of their compounds, so one that has been made can seem unstable, most of all where that element is among its competing phases.", "r²SCAN can give a metal moments that are too large, or that the real one lacks, and can choose the wrong order.", "r²SCAN's large moments on Cr made several metals' volumes over 5% too large in our tests."], "values": {"sites": {"Ir1": {"isomer_shift_mm_per_s": 1.48, "quadrupole_splitting_mm_per_s": 0.45, "Vzz_1e21_V_per_m2": 2.92, "asymmetry": 0, "Vzz_axis": "along c", "contact_hyperfine_field_T": null}, "Ir2": {"isomer_shift_mm_per_s": 1.17, "quadrupole_splitting_mm_per_s": 1.44, "Vzz_1e21_V_per_m2": 9.35, "asymmetry": 0, "Vzz_axis": "along c", "contact_hyperfine_field_T": null}}, "mean_isomer_shift_mm_per_s": 1.27}, "structure": {"cell": {"a": 3.827, "c": 14.81}, "sites": [["Cr", "8g", 0, 0.5, 0.1249], ["Ru", "2a", 0, 0, 0], ["Ir", "2b", 0, 0, 0.5], ["Ir", "4e", 0, 0, 0.2497]], "relaxed_in": "r²SCAN", "starting_structure": "a calculated one from the Alexandria database"}, "ground_state": {"method": "r²SCAN", "program": "dft", "energy_above_hull_meV_per_atom": 53, "magnetic_order": "antiferromagnetic"}, "notes_on_the_results": {"notes": ["The parameters are for atoms at rest. Velocities are for the γ ray of 73 keV. The splitting has the sign of eQVzz, for the ground level's tabulated quadrupole moment Q of +751 mb (Stone, IAEA, INDC(NDS)-0833, 2021). A site's number counts its element's sites in the structure's order.", "At Ir1 the calculation gives a contact hyperfine field of zero.", "At Ir2 the calculation gives a contact hyperfine field of zero.", "By Löwdin's projections in the DFT code, Ir1's d orbitals hold 7.96 electrons, and dxy + dx²−y² − (dxz + dyz)/2 − dz² is −0.08, with z along the axis of Vzz; Ir2's d orbitals hold 7.96 electrons, and dxy + dx²−y² − (dxz + dyz)/2 − dz² is −0.09, with z along the axis of Vzz. These counts move charge from anions to cations, so they compare only between sites with like neighbours, and to about 0.03 electron. A positive imbalance makes Vzz more positive, but uneven p orbitals, which aren't counted, often outweigh it.", "The isomer shift is against Ir metal, from the density at the nucleus by a straight line that is fitted to the measured shifts of 7 sites. So few sites make the known error itself unsure, and five of them are complex ions, which we calculated in salts of our own choice."]}, "run_times": {"this_property": ["r²SCAN single point with electric field gradients (16 atoms, 864 k-points, spin-polarised): 58 s on 16 vCPUs (Intel Xeon).", "r²SCAN single point with electric field gradients on a coarser k-mesh as a check (16 atoms, 392 k-points, spin-polarised): 98 s on 4 vCPUs (Intel Xeon).", "r²SCAN single point (16 atoms, 392 k-points, spin-polarised): 32 s on 16 vCPUs (AMD EPYC).", "Together these used 31 vCPU-minutes."]}}